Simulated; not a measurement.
{"formula": "Ti2TaIr", "space_group": "P4_2/mmc", "property": "Mössbauer parameters", "of": {"nucleus": "193Ir"}, "method": {"name": "r²SCAN", "program": "dft", "known_error": "These runs use the DFT code's usual PAW data, as the ground state did."}, "notes": ["The hyperfine field rests on the calculated magnetic order, leaves out its orbital and dipolar parts, which can be as large, and isn't given as a value. It has hardly been tested at this nucleus, and may be several times off.", "Spin–orbit coupling is left out, which can move the gradients at and beside Ta and Ir. In our tests it moved some heavy elements' by next to nothing, and Bi's in Bi₂Se₃ by over half.", "The gradients are those of the magnetic state, whose order, uneven filling of the orbitals or slight distortion can give a site a gradient or an asymmetry that the structure's symmetry forbids."], "caution": "The crystal's structure or ground state is in some doubt; see the notes after the results.", "values": {"sites": {"Ir": {"isomer_shift_mm_per_s": 1.81, "quadrupole_splitting_mm_per_s": -1.44, "Vzz_1e21_V_per_m2": -8.45, "asymmetry": 0.8, "Vzz_axis": "at right angles to c", "contact_hyperfine_field_T": null}}}, "structure": {"cell": {"a": 5.032, "c": 5.088}, "sites": [["Ti", "4j", 0.2505, 0, 0], ["Ta", "2f", 0.5, 0.5, 0.25], ["Ir", "2c", 0, 0.5, 0]], "relaxed_in": "r²SCAN", "starting_structure": "a calculated one from the Open Quantum Materials Database"}, "ground_state": {"method": "r²SCAN", "program": "dft", "energy_above_hull_meV_per_atom": 0, "magnetic_order": "antiferromagnetic", "kind_of_order_is_decided_in_this_method": false}, "notes_on_the_results": {"notes": ["The parameters are for atoms at rest. Velocities are for the γ ray of 73 keV. The splitting has the sign of eQVzz, for the ground level's tabulated quadrupole moment Q of +751 mb (Stone, IAEA, INDC(NDS)-0833, 2021).", "At Ir the calculation gives a contact hyperfine field of size 0.4 T.", "By Löwdin's projections in the DFT code, Ir's d orbitals hold 7.90 electrons, and dxy + dx²−y² − (dxz + dyz)/2 − dz² is +0.03, with z along the axis of Vzz. These counts move charge from anions to cations, so they compare only between sites with like neighbours, and to about 0.03 electron. A positive imbalance makes Vzz more positive, but uneven p orbitals, which aren't counted, often outweigh it.", "The isomer shift is against Ir metal, from the density at the nucleus by a straight line that is fitted to the measured shifts of 7 sites. So few sites make the known error itself unsure, and five of them are complex ions, which we calculated in salts of our own choice.", "The remaining notes are on the crystal's structure and ground state.", "The magnetic order is undecided, since the lowest states are too close to rank with confidence. DFT often gives a metal weak moments that the real one lacks, so this one's may not be real."]}, "run_times": {"this_property": ["r²SCAN single point with electric field gradients (8 atoms, 3,136 k-points, spin-polarised): 89 s on 16 vCPUs (Intel Xeon).", "r²SCAN single point with electric field gradients on a coarser k-mesh as a check (8 atoms, 1,458 k-points, spin-polarised): 2.2 min on 4 vCPUs (Intel Xeon).", "r²SCAN single point (8 atoms, 686 k-points, spin-polarised): 37 s on 16 vCPUs (AMD EPYC).", "Together these used 42 vCPU-minutes."]}}